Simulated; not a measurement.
{"material": "amorphous SiO₂/largely crystalline HfO₂ with an oxide layer of 75% Sc and 25% Nb", "family": "dipole layers between amorphous silica and largely crystalline hafnia", "design": {"dopant": "Sc", "codopant": "Nb", "share": 25}, "added_cations_1e14_per_cm2": {"Nb": 1.81, "Sc": 5.44}, "method": "Learned potentials made this structure. NEP89 quenched the two films, and PET-MAD relaxed them, and then, with every mass set to 25 u, melted the middle of the stack at 5000 K, held it at 3200 K for 4.5 ps, cooled it to 1400 K in 9 ps and then to 100 K, and relaxed it. r²SCAN at 500 eV (PAW, Γ point, dipole correction) then relaxed it for up to 12 steps, towards 0.12 eV/Å. Atoms tagged 0 stayed where the potentials put them, and those tagged 2 moved as one body. The undoped stacks' and crystalline oxides' values were calculated beforehand in the DFT code, with the same PAW files. A threshold shift is the vacuum step of a blank, which is the same stack with a layer of HfO₂, less this stack's.", "check_against_measurements": "This method missed its check: for six elements, differences between mean shifts were 0.32 V off, where 0.25 was allowed and predicting no change gives 0.44. That supports a large change's direction, and not its size. The other quantities are unchecked. No measured shift was compared for Nb. Measured with Sc alone, in other stacks: −0.05 V for a whole film of its oxide, with fixed charge taken out (Adachi et al., ECS Transactions 11(4), 157, 2007).", "limits": "There is no silicon channel, gate metal or fixed charge, and the layer was put at the interface by hand. The potentials have no explicit long-range electrostatics. PET-MAD's energies favour large dipoles more than r²SCAN's do, so it probably exaggerates differences between layers. The slab's free faces can set its gap. The melt's height is fixed by an assumed volume for each oxide, which the added thickness mostly repeats.", "note": "This is one small glass. Its step scatters from glass to glass by 0.6 to 1.2 V, depending on the layer, so only the mean of many is a prediction. A state's shares are as the DFT code divides it among the atoms, and another division would give other shares.", "zero_of_the_shifts": "The blank only adds HfO₂ to HfO₂, which should shift nothing, yet its vacuum step lies 0.26 ± 0.05 V from that of the stack with no layer, for an unknown cause. So the zero of these shifts is unsure by about that much, and those from the blank were mostly more negative than the measured ones. This layer's mean shift is negative from the blank and positive from the stack with no layer, so the calculation doesn't show which way it moves a threshold.", "threshold_shift_of_all_cells_V": {"mean": -0.209, "standard_error": 0.058, "cells": 128, "mean_from_the_stack_with_no_layer": 0.055}, "r2SCAN": {"vacuum_step_hafnia_less_silica_eV": -0.987, "slab_gap_eV": 2.485, "highest_filled_state_shares": {"O": 0.94, "Si": 0.02, "Hf": 0.0, "Sc": 0.03, "Nb": 0.0}, "lowest_empty_state_shares": {"O": 0.33, "Si": 0.02, "Hf": 0.0, "Sc": 0.01, "Nb": 0.64}, "threshold_shift_V": -0.653, "largest_force_left_eV_per_angstrom": 0.087, "dopants": {"Nb": {"effective_coordination_number": 4.5, "oxygen_bond_angstrom": 1.909, "share_of_its_oxygens_on_Si": 0.5, "share_of_its_oxygens_on_Hf": 0.25}, "Sc": {"effective_coordination_number": 4.54, "oxygen_bond_angstrom": 2.062, "share_of_its_oxygens_on_Si": 0.33, "share_of_its_oxygens_on_Hf": 0.57}}, "Si_O_Si_bridges": 42, "oxygens_on_one_Si": 12, "O_O_bonds": 0}, "HSE06_on_that_structure": {"vacuum_step_hafnia_less_silica_eV": -1.051, "slab_gap_eV": 3.573}, "structure_from_the_learned_potentials": {"cell_angstrom": [10.5, 10.5, 29.0], "elements": "O O Si O Si O Si O O O O Si O Si O O Si O O O O O O Si O O O O Si O O O Si Si Si O O Si O O Si O Si O O Si Si O O Si O Si Si O Si Si O O O O O O O O O O O Si O O Si Si O O Hf Hf O O O Hf Hf O O O O Hf Hf O Hf O Hf Hf O O O O O O O Hf Hf O O O O O O O O O Hf Hf O O O Hf Hf O O Hf O Hf O O O O Hf O Hf Hf O Hf Hf O O O O O Hf O Hf O O O O O Sc O Nb O Sc O O O Sc O O O Sc O O O Sc O Sc Nb", "tags": "0000110011101101010100000011000010000101101100111010111101000110010010101112212211121221222121112122111121111221121212222122211122211222121212211111111111111111111111", "positions_angstrom": [[2.664, 7.051, 7.636], [5.564, 3.476, 8.107], [6.219, 0.589, 7.137], [2.446, 10.055, 9.047], [4.183, 4.145, 12.002], [5.942, 1.631, 10.5], [6.163, 3.412, 6.607], [1.375, 8.033, 5.603], [7.466, 10.126, 10.605], [6.737, 6.414, 10.182], [9.304, 6.902, 9.991], [8.824, 4.387, 7.425], [4.858, 5.637, 12.12], [8.765, 2.838, 12.21], [7.292, 1.156, 8.249], [0.11, 7.592, 12.125], [5.41, 6.345, 6.113], [4.204, 7.056, 10.024], [6.736, 7.254, 5.804], [0.326, 9.783, 10.597], [0.376, 8.959, 7.855], [8.032, 5.595, 8.105], [9.531, 3.603, 8.665], [0.558, 3.048, 8.687], [3.46, 4.846, 8.686], [6.916, 9.828, 6.403], [5.09, 3.001, 12.851], [8.505, 2.031, 10.731], [0.179, 8.973, 6.256], [4.008, 6.889, 5.419], [3.392, 2.081, 8.708], [5.607, 4.732, 5.79], [1.116, 3.852, 11.483], [7.649, 8.38, 6.595], [3.836, 6.4, 8.563], [9.908, 4.815, 6.284], [5.872, 1.86, 6.14], [0.12, 9.222, 12.147], [5.21, 6.528, 7.712], [1.354, 7.612, 9.83], [9.67, 5.158, 16.184], [7.77, 8.082, 8.205], [5.441, 6.782, 11.071], [0.729, 5.328, 10.97], [9.162, 8.438, 5.957], [3.307, 0.58, 8.085], [7.935, 6.782, 9.16], [10.396, 3.185, 12.291], [4.317, 8.824, 14.152], [0.934, 4.253, 6.179], [2.572, 4.01, 12.257], [4.21, 3.451, 8.971], [7.388, 1.153, 9.928], [8.311, 1.965, 13.514], [1.124, 9.142, 9.293], [5.194, 1.578, 11.932], [0.987, 2.714, 5.557], [4.491, 3.612, 10.534], [1.383, 4.032, 7.708], [1.86, 5.415, 5.546], [4.829, 0.07, 7.833], [1.252, 2.962, 10.128], [7.838, 4.136, 12.46], [2.594, 0.757, 6.63], [7.766, 3.491, 6.625], [9.915, 6.787, 16.001], [0.278, 0.039, 5.75], [2.464, 6.873, 6.016], [3.713, 1.009, 11.844], [0.528, 1.597, 7.939], [0.241, 6.817, 10.719], [1.073, 1.298, 6.409], [1.978, 5.346, 17.769], [2.981, 0.485, 15.058], [8.493, 5.187, 19.492], [2.364, 8.712, 23.16], [0.894, 8.715, 21.766], [4.728, 3.464, 19.828], [8.864, 8.723, 21.559], [2.366, 1.71, 23.159], [8.571, 8.655, 19.524], [9.979, 10.473, 19.881], [7.435, 10.316, 19.552], [1.218, 10.463, 23.581], [7.116, 1.677, 17.961], [2.365, 5.208, 23.157], [10.282, 3.461, 22.044], [2.163, 3.508, 19.563], [7.618, 5.214, 23.144], [3.663, 6.961, 23.53], [5.028, 6.962, 22.054], [3.261, 1.761, 19.443], [3.662, 10.461, 23.535], [7.449, 3.438, 19.667], [6.047, 0.437, 12.822], [4.712, 0.049, 19.877], [8.865, 1.712, 21.562], [1.966, 8.878, 17.71], [0.897, 5.211, 21.761], [5.026, 10.462, 22.057], [3.275, 5.242, 19.5], [7.243, 8.546, 17.344], [4.742, 8.721, 18.048], [9.973, 6.917, 19.92], [3.61, 8.716, 21.574], [9.857, 8.67, 18.021], [7.408, 7.024, 19.63], [4.529, 5.24, 17.883], [0.128, 9.847, 16.044], [6.14, 8.713, 21.761], [5.029, 3.461, 22.054], [0.681, 3.392, 18.028], [9.89, 1.719, 17.926], [6.142, 1.71, 21.767], [5.205, 6.936, 16.099], [10.283, 6.962, 22.043], [3.282, 8.777, 19.44], [8.915, 6.966, 23.512], [6.472, 10.46, 23.579], [7.617, 8.714, 23.146], [8.868, 5.214, 21.559], [3.314, 5.656, 16.206], [1.218, 3.462, 23.581], [8.913, 10.465, 23.522], [3.614, 1.709, 21.573], [2.154, 0.0, 19.632], [0.64, 0.026, 18.135], [5.572, 10.405, 16.12], [7.62, 1.711, 23.15], [10.28, 10.465, 22.047], [3.662, 3.458, 23.53], [5.918, 0.01, 18.174], [8.563, 1.704, 19.442], [6.142, 5.214, 21.76], [6.473, 3.466, 23.575], [1.22, 6.96, 23.575], [4.744, 6.893, 19.894], [8.913, 3.464, 23.515], [5.923, 6.917, 18.173], [3.614, 5.208, 21.574], [6.032, 3.422, 18.058], [0.896, 1.713, 21.765], [6.474, 6.964, 23.574], [2.203, 7.046, 19.629], [0.349, 4.049, 16.114], [5.855, 3.103, 15.973], [4.038, 2.112, 15.848], [8.351, 4.669, 15.454], [7.217, 9.509, 12.392], [9.103, 9.593, 12.65], [3.158, 10.297, 13.252], [9.984, 3.478, 19.84], [9.752, 5.211, 17.908], [2.29, 7.182, 15.53], [0.699, 7.007, 18.239], [4.542, 1.722, 17.853], [1.897, 1.716, 17.757], [6.01, 8.088, 11.918], [7.265, 3.476, 14.339], [7.05, 5.209, 17.952], [1.295, 9.638, 13.174], [3.264, 3.879, 15.472], [1.922, 9.111, 15.617], [7.285, 8.765, 14.418], [9.052, 8.563, 16.11], [5.643, 8.697, 15.39]]}, "structure_after_r2SCAN": {"cell_angstrom": [10.5, 10.5, 29.0], "elements": "O O Si O Si O Si O O O O Si O Si O O Si O O O O O O Si O O O O Si O O O Si Si Si O O Si O O Si O Si O O Si Si O O Si O Si Si O Si Si O O O O O O O O O O O Si O O Si Si O O Hf Hf O O O Hf Hf O O O O Hf Hf O Hf O Hf Hf O O O O O O O Hf Hf O O O O O O O O O Hf Hf O O O Hf Hf O O Hf O Hf O O O O Hf O Hf Hf O Hf Hf O O O O O Hf O Hf O O O O O Sc O Nb O Sc O O O Sc O O O Sc O O O Sc O Sc Nb", "tags": "0000110011101101010100000011000010000101101100111010111101000110010010101112212211121221222121112122111121111221121212222122211122211222121212211111111111111111111111", "positions_angstrom": [[2.664, 7.051, 7.636], [5.564, 3.476, 8.107], [6.219, 0.589, 7.137], [2.446, 10.055, 9.047], [4.094, 4.214, 11.989], [6.039, 1.832, 10.422], [6.163, 3.412, 6.607], [1.375, 8.033, 5.603], [7.362, 10.143, 10.502], [6.701, 6.433, 10.166], [9.282, 6.933, 9.97], [8.824, 4.387, 7.425], [4.81, 5.678, 12.111], [8.709, 2.88, 12.116], [7.292, 1.156, 8.249], [0.039, 7.655, 12.092], [5.41, 6.345, 6.113], [4.159, 7.074, 10.008], [6.736, 7.254, 5.804], [0.197, 9.815, 10.496], [0.376, 8.959, 7.855], [8.032, 5.595, 8.105], [9.531, 3.603, 8.665], [0.558, 3.048, 8.687], [3.46, 4.846, 8.686], [6.916, 9.828, 6.403], [4.974, 3.045, 12.839], [8.606, 1.949, 10.702], [0.179, 8.973, 6.256], [4.008, 6.889, 5.419], [3.392, 2.081, 8.708], [5.607, 4.732, 5.79], [1.042, 3.896, 11.461], [7.649, 8.38, 6.595], [3.836, 6.4, 8.563], [9.908, 4.815, 6.284], [5.872, 1.86, 6.14], [-0.058, 9.278, 12.04], [5.21, 6.528, 7.712], [1.349, 7.656, 9.853], [9.295, 5.614, 15.688], [7.77, 8.082, 8.205], [5.398, 6.799, 11.04], [0.685, 5.366, 10.924], [9.162, 8.438, 5.957], [3.307, 0.58, 8.085], [7.914, 6.781, 9.156], [10.327, 3.251, 12.278], [4.071, 9.142, 13.829], [0.934, 4.253, 6.179], [2.499, 4.065, 12.205], [4.21, 3.451, 8.971], [7.426, 1.179, 9.894], [8.181, 2.139, 13.466], [1.102, 9.164, 9.28], [5.152, 1.725, 11.756], [0.987, 2.714, 5.557], [4.465, 3.64, 10.543], [1.383, 4.032, 7.708], [1.86, 5.415, 5.546], [4.829, 0.07, 7.833], [1.223, 2.972, 10.135], [7.725, 4.158, 12.121], [2.594, 0.757, 6.63], [7.766, 3.491, 6.625], [9.615, 7.235, 15.567], [0.278, 0.039, 5.75], [2.464, 6.873, 6.016], [3.684, 1.177, 11.51], [0.528, 1.597, 7.939], [0.209, 6.856, 10.706], [1.073, 1.298, 6.409], [1.519, 5.774, 17.267], [2.703, 0.848, 14.627], [8.025, 5.597, 19.001], [1.813, 9.126, 22.666], [0.343, 9.129, 21.272], [4.195, 3.858, 19.372], [8.313, 9.137, 21.065], [1.815, 2.124, 22.665], [8.043, 9.054, 19.021], [9.458, 10.895, 19.388], [6.922, 10.723, 19.093], [0.667, 10.878, 23.086], [6.631, 2.101, 17.532], [1.814, 5.622, 22.663], [9.731, 3.876, 21.55], [1.639, 3.922, 19.059], [7.068, 5.628, 22.65], [3.112, 7.375, 23.035], [4.477, 7.377, 21.56], [2.74, 2.169, 18.942], [3.111, 10.875, 23.04], [6.947, 3.863, 19.216], [5.939, 0.553, 12.641], [4.178, 0.439, 19.376], [8.314, 2.127, 21.068], [1.48, 9.237, 17.263], [0.346, 5.625, 21.267], [4.475, 10.876, 21.562], [2.745, 5.645, 19.015], [6.792, 8.885, 16.964], [4.268, 9.147, 17.43], [9.454, 7.318, 19.413], [3.06, 9.13, 21.08], [9.382, 9.096, 17.558], [6.899, 7.407, 19.22], [4.068, 5.606, 17.46], [-0.272, 10.276, 15.598], [5.589, 9.128, 21.266], [4.478, 3.876, 21.559], [0.187, 3.778, 17.523], [9.388, 2.13, 17.425], [5.591, 2.125, 21.273], [4.788, 7.254, 15.7], [9.732, 7.377, 21.548], [2.797, 9.173, 18.919], [8.364, 7.38, 23.018], [5.921, 10.874, 23.084], [7.066, 9.128, 22.651], [8.317, 5.629, 21.065], [2.912, 6.043, 15.738], [0.667, 3.877, 23.086], [8.362, 10.879, 23.028], [3.063, 2.123, 21.079], [1.652, 0.39, 19.144], [0.149, 0.432, 17.655], [5.24, 10.877, 15.681], [7.069, 2.126, 22.655], [9.729, 10.879, 21.552], [3.111, 3.872, 23.035], [5.426, 0.477, 17.737], [8.079, 2.118, 18.961], [5.591, 5.628, 21.265], [5.922, 3.88, 23.081], [0.67, 7.374, 23.081], [4.206, 7.362, 19.392], [8.362, 3.878, 23.021], [5.458, 7.286, 17.758], [3.063, 5.623, 21.079], [5.551, 3.855, 17.646], [0.345, 2.128, 21.27], [5.923, 7.378, 23.079], [1.691, 7.453, 19.169], [-0.065, 4.464, 15.603], [5.563, 3.516, 15.579], [3.801, 2.505, 15.297], [7.959, 5.198, 14.949], [7.043, 9.573, 12.285], [8.941, 9.606, 12.59], [2.944, 10.555, 12.902], [9.472, 3.89, 19.339], [9.295, 5.604, 17.401], [1.972, 7.589, 15.028], [0.22, 7.424, 17.759], [4.061, 2.164, 17.364], [1.394, 2.108, 17.293], [5.878, 8.136, 11.849], [7.043, 3.718, 14.04], [6.599, 5.624, 17.481], [1.091, 9.822, 13.02], [2.993, 4.277, 14.969], [1.53, 9.498, 15.174], [6.989, 9.032, 14.256], [8.682, 8.995, 15.636], [5.273, 9.066, 15.187]]}, "run_times": ["melt and quench of 2 cells with the learned potential PET-MAD, 64 runs (166 atoms): 2,977 to 4,756 s each on 4 vCPUs (AMD EPYC, Intel Xeon).", "r²SCAN relaxation, 128 runs (166 atoms): 106 to 1,069 s each on 16 vCPUs (AMD EPYC, Intel Xeon).", "HSE06 single point, 4 runs (166 atoms): 467 to 502 s each on 16 vCPUs (AMD EPYC)."]}